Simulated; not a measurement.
{"formula": "MnAlTe4", "space_group": "P2/m", "property": "orbital make-up of the electronic states", "method": {"name": "r²SCAN+rVV10, with Löwdin's projections of the states", "program": "our DFT code", "known_error": "In our tests on 61 crystals, our DFT code and VASP agreed within 0.05 eV on a centre and 1 point on a share nine times in ten, but another choice of orbitals often changes a share by 10 to 60% of itself, and typically moves a centre by 0.1 eV, or by 0.3 for an early metal's d and 0.7 for a metal's p."}, "notes": ["Our DFT code projects the states on free atoms' orbitals, made orthogonal by Löwdin's method, and our own script averages over energy, so counts and shares are approximate.", "A shell's centre is the mean energy of the middle 80% of its filled states, over all its element's atoms, and its marks are the means around their 10% and 90% points. Its count includes its share of the bonds, so a formally empty shell has one too.", "Energies are from the Fermi level, and states are counted down to −12 eV, or −17 for Al 3p, Te 5s and Te 5p. A shell may have gaps between its marks, so its centre is a mean and needn't be a level. Weight in a distant band can pull a mark far out, and the centre too.", "Densities of states are of both spins, and are converged to about 5%, except beside narrow peaks and in dips. Those at the Fermi level are averaged over about 0.1 eV, so beside a steep edge they take in its tail.", "The rest of the states lies in shells that aren't named, such as most elements' outer s, or in no orbital, as between the atoms. Most metals' empty p shells aren't projected on, so their neighbours' counts and shares take in part of that weight.", "These states are calculated without spin–orbit coupling, which would split Te 5p.", "The remaining notes are on the crystal's structure and ground state.", "r²SCAN+rVV10 can give a metal moments that are too large, or that the real one lacks, and can choose the wrong order."], "caution": "The crystal's structure or ground state is in some doubt; see the notes after the results.", "structure": {"cell": {"a": 6.018, "b": 3.909, "c": 6.833, "beta": 90.7}, "sites": [["Mn", "1a", 0, 0, 0], ["Al", "1f", 0, 0.5, 0.5], ["Te", "2m", 0.2589, 0, 0.678], ["Te", "2n", 0.25, 0.5, 0.1633]], "relaxed_in": "r²SCAN+rVV10", "starting_structure": "a calculated one from the Alexandria database"}, "values": {"filled_shells": {"Mn 3d": {"electrons_per_atom": 5.5, "centre_eV": -3.18, "lower_mark_eV": -4.4, "upper_mark_eV": -1.6}, "Al 3p": {"electrons_per_atom": 2.0, "centre_eV": null, "lower_mark_eV": null, "upper_mark_eV": -1.3}, "Te 5s": {"electrons_per_atom": 1.8, "centre_eV": -10.98, "lower_mark_eV": -12.1, "upper_mark_eV": -6.9}, "Te 5p": {"electrons_per_atom": 4.3, "centre_eV": -2.55, "lower_mark_eV": -5.0, "upper_mark_eV": -0.5}}, "states_at_the_fermi_level_per_eV_per_atom": 0.44, "mean_states_per_eV_per_atom_in_ranges_from_the_fermi_level": {"−1.5 to 0 eV": 0.69, "−0.3 to 0 eV": 0.6, "0 to 0.3 eV": 0.34, "0 to 1.5 eV": 0.41}, "shares_at_the_fermi_level_percent": {"Te 5p": 88, "Mn 3d": 5, "Al 3p": 3, "Te 5s": 1, "the rest": 3}, "states_at_the_fermi_level_per_eV_per_atom_of_its_element": {"Mn 3d": 0.14, "Al 3p": 0.071, "Te 5s": 0.008, "Te 5p": 0.58}}, "ground_state": {"method": "r²SCAN+rVV10", "program": "our DFT code", "energy_above_hull_meV_per_atom": 74, "magnetic_order": "antiferromagnetic", "kind_of_order_is_decided_in_this_method": false}, "notes_on_the_results": {"notes": ["Part of Al 3p lies far down, among the s bands, which pull its lower mark down to −11.5 eV, and can pull its centre too, which comes out at −5.56 eV, so neither is given as a value.", "Within 1.5 eV of the Fermi level the density of states, per eV and atom and averaged over about 0.1 eV, is highest (0.78) at +1.25 eV. Within 1.5 eV of the Fermi level it is lowest (0.22) at +0.50 eV.", "The remaining notes are on the crystal's structure and ground state.", "The magnetic order is undecided, since the lowest states are too close to rank with confidence.", "In its magnetic order, a distortion shifts atoms by up to 0.03 Å, which is averaged out in the structure that is given."]}, "run_times": {"this_property": ["Our DFT code, r²SCAN+rVV10 single point with density of states (24 atoms, 162 k-points, 561-point k-mesh for the density of states, spin-polarised): 19 min on 16 vCPUs (AMD EPYC)."]}}